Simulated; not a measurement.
{"formula": "CdIn4As4Se", "space_group": "R3m", "property": "self-trapping of a carrier as a small polaron", "of": {"carrier": "hole"}, "method": {"name": "r²SCAN+rVV10 supercell at one k-point, searched from several distortions in PBEsol, with the carrier's self-interaction avoided by taking its energy from an orbital of the distorted, neutral cell and its forces from a run with a twentieth of it", "program": "VASP 6.6.1, with our DFT code for the permittivities", "known_error": "In 34 cases in oxides and halides, of which only three were free holes, it agreed with measurement on whether a carrier traps itself."}, "notes": ["Only a few of the crystal's bonds and sites were distorted, so a trap elsewhere isn't ruled out."], "caution": "The crystal's structure or ground state is in some doubt; see the notes after the results.", "structure": {"cell": {"a": 4.299, "c": 52.852}, "sites": [["Cd", "3a", 0, 0, 0], ["In", "3a", 0, 0, 0.1983], ["In", "3a", 0, 0, 0.3986], ["In", "3a", 0, 0, 0.5978], ["In", "3a", 0, 0, 0.7984], ["As", "3a", 0, 0, 0.049], ["As", "3a", 0, 0, 0.2484], ["As", "3a", 0, 0, 0.4488], ["As", "3a", 0, 0, 0.8486], ["Se", "3a", 0, 0, 0.6474]], "relaxed_in": "r²SCAN+rVV10", "starting_structure": "a calculated one, made by putting other elements into a structure from the Materials Project or the Crystallography Open Database and relaxing it with the learned potential PET-OMat"}, "values": {"trapping_energy_eV": 0.0}, "ground_state": {"method": "r²SCAN+rVV10", "program": "our DFT code", "energy_above_hull_meV_per_atom": 8, "magnetic_order": "none"}, "notes_on_the_results": {"notes": ["The supercell has 70 atoms, and its images lie 11.4 Å apart. In that cell, at one mean-value k-point, away from Γ, VASP relaxed five starting distortions with PBEsol, in which none bound the hole, and then the likeliest of them with r²SCAN+rVV10. In r²SCAN+rVV10, at that k-point, the undistorted cell's highest filled orbital is 69% on As and 28% on In, counting only what lies within spheres about the atoms.", "No self-trapped hole was found. From the likeliest starting structure it spread too far to count as localised in both functionals, even when the forces that it exerts on the atoms were artificially increased. So the trapping energy is given as 0. A large polaron, wider than the cell, isn't ruled out.", "A starting distortion around a single atom was calculated for As, In and Se, and for no other element. A lower state may have been missed, since the starting structures covered two of the four sites of As and one of the four sites of In.", "The remaining notes are on the crystal's structure and ground state.", "In r²SCAN+rVV10, a gap as narrow as this crystal's is often half the real one, or less."]}, "run_times": {"this_property": ["Our DFT code, r²SCAN single point, 2 runs (10 atoms): 9 s (49 k-points) and 22 s (169 k-points) on 4 vCPUs (AMD EPYC).", "Our DFT code, r²SCAN single point with band energies, 3 runs (10 atoms, 100 k-points): from 14 s (bands at 8 k-points) to 24 s (bands at 55 k-points) on 4 vCPUs (AMD EPYC), summing to 55 s.", "Our DFT code, r²SCAN DFPT permittivity and Born charges with their ground state (10 atoms, 25 k-points): 6.9 min on 4 vCPUs (AMD EPYC).", "Our DFT code, r²SCAN DFPT Γ-point phonons with their ground state (10 atoms, 25 k-points): 43 min on 4 vCPUs (Intel Xeon Platinum 8488C).", "pydefect, finite-size charge corrections: 2 s on 4 vCPUs (AMD EPYC)."]}}